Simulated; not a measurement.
{"formula": "K3B6O10Cl", "space_group": "R3m", "property": "the gap and the moments in HISS, a hybrid with two range separations", "method": {"name": "a middle-range hybrid, starting from the crystal as relaxed in r²SCAN", "program": "dft", "run_in": "HISS", "in_general": "HISS has exact exchange only at middle range (Lucero et al., 2012). Spin–orbit coupling and zero-point motion are left out. Allowing for those, in our tests it usually beat HSE06 in main-group semiconductors above 1.5 eV (tetrahedral ones mostly within 0.3), copper and silver halides, and wide-gap ionic crystals, though there it stays too narrow. Narrower gaps were too wide, and transition-metal oxides' by up to 3 eV. The DFT code gives the levels and the moments, and our own scripts find the band edges among them.", "caveats": ["The authors of HISS fitted its three parameters partly to the band gaps of a small set of solids, and this crystal may have been among them."]}, "notes": ["The DFT code calculated the crystal as relaxed in r²SCAN, with no atom moved, in HISS, which has exact exchange only at middle range, on PBE: at most 36%, where two electrons are 0.8 Å apart, and none where they meet or are far apart."], "values": {"band_gap_by_HISS_in_eV": 7.68, "excess_of_the_least_direct_gap_over_the_band_gap_by_HISS_in_eV": 0}, "structure": {"cell": {"a": 10.073, "c": 8.86}, "sites": [["K", "9b", 0.1538, 0.8462, 0], ["B", "9b", 0.1506, 0.8494, 0.5538], ["B", "9b", 0.246, 0.754, 0.3354], ["O", "3a", 0, 0, 0.6601], ["O", "9b", 0.2228, 0.7772, 0.4925], ["O", "18c", 0.0994, 0.4319, 0.257], ["Cl", "3a", 0, 0, 0.2098]], "relaxed_in": "r²SCAN", "starting_structure": "a measured one from the Crystallography Open Database"}, "notes_on_the_results": {"notes": ["Band gap (HISS): 7.68 eV, direct, at Γ. r²SCAN's own gap is 6.11 eV, and direct."]}, "run_times": {"this_calculation": ["HISS single point with band energies (20 atoms, 3×3×3 k-mesh, bands at 3 k-points): 32 s on 16 vCPUs (AMD EPYC)."]}}